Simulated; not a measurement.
{"formula": "YTiO3", "space_group": "Pnma", "property": "magnetic ground state among collinear orders", "method": {"name": "r²SCAN+U (U = 1.4 eV on Ti)", "program": "dft", "known_error": "On oxides and halides with a U in our tests, it told rightly whether a magnet has a net moment or is an antiferromagnet in 158 of 184, missed measured ordered moments by 0.3 μB on average, and gave an order to 10 of 11 that really have none."}, "notes": ["The moments are spins alone, and a site's is that within a sphere whose radius is about 0.4 of its atom's shortest bond.", "A U can give moments to a compound with one d electron that really has none, as it does the metal SrVO₃, and VO₂, whose ions really pair."], "caution": "Some of these results are doubtful; see the notes after them.", "values": {"magnetic_order": "ferromagnetic", "kind_of_order_is_decided_in_this_method": true, "net_moment_μB_per_formula_unit": 1.0, "magnetisation_T": 0.2, "site_moments_μB": {"Ti": 0.68}, "list_of_orders": [{"order": "parallel spins", "energy_meV_per_magnetic_atom": 0}, {"order": "spins opposed in half of the Ti–Ti pairs at 3.81 Å, none at 3.91 Å and none at 5.72 Å", "energy_meV_per_magnetic_atom": 2.3}, {"order": "spins opposed in all of the Ti–Ti pairs at 3.81 Å, none at 3.91 Å and none at 5.72 Å", "energy_meV_per_magnetic_atom": 4.5}, {"order": "spins opposed in none of the Ti–Ti pairs at 3.81 Å, half at 3.91 Å and none at 5.72 Å", "energy_meV_per_magnetic_atom": 7.4}, {"order": "spins opposed in none of the Ti–Ti pairs at 3.81 Å, all at 3.91 Å and none at 5.72 Å", "energy_meV_per_magnetic_atom": 15.3}]}, "measured": ["The measured magnetic order is ferromagnetic, with smaller G-type and A-type antiferromagnetic components, at 10 K, by neutron diffraction, on a single crystal (Ulrich et al., arXiv:cond-mat/0209400, 2002).", "The measured net moment is 0.84 μB per formula unit, in a field of 7 T along the easy axis, at 5 K, by SQUID magnetometry, on a single crystal (Kovaleva et al., arXiv:0708.1702, 2007).", "The measured ordered moment of its Ti atoms is 0.753 μB, the component along the 7.6 Å axis, at 2 K, by neutron diffraction, on a powder (Komarek et al., arXiv:cond-mat/0701452, 2007).", "A real order can be non-collinear, or repeat over a longer distance than any of the few arrangements that are calculated.", "A measured moment includes the orbital part, which a calculation without spin–orbit coupling leaves out.", "An ordered moment that is measured by neutrons includes the orbital part, and in an antiferromagnet is lowered by zero-point fluctuations of the spins, while a calculated one is the spin within a sphere.", "Measured: ordered moment 0.753 μB (for Ti, 2 K, neutron powder diffraction).", "Measured: ordered moment 0.77 μB (powder, for Ti, low temperature, neutron diffraction).", "Measured: saturation moment per atom 0.168 μB (orthorhombic GdFeO3-type perovskite, single crystal, 5 K, SQUID magnetometry).", "Measured: saturation moment per atom 0.16 μB (orthorhombic GdFeO3-type perovskite, single crystal, magnetometry)."], "structure": {"cell": {"a": 5.725, "b": 7.613, "c": 5.332}, "sites": [["Y", "4c", 0.0749, 0.25, 0.4768], ["Ti", "4a", 0, 0, 0], ["O", "4c", 0.4553, 0.25, 0.625], ["O", "8d", 0.1894, 0.5585, 0.6903]], "relaxed_in": "r²SCAN+U (U = 1.4 eV on Ti)", "starting_structure": "a measured one from the Crystallography Open Database"}, "ground_state": {"method": "r²SCAN+U", "program": "dft", "energy_above_hull_meV_per_atom": 0}, "notes_on_the_results": {"notes": ["By their coarse meshes of k-points, the list's energies can be several meV off.", "Learned potentials relaxed some other structures of this formula and put them higher, and DFT didn't calculate them, so one may still be lower.", "The pairs that O bridges at over 140° are Ti–O–Ti at 3.91 Å (143°).", "This is the lowest state found from 18 collinear starts. The list's distances and energies, per Ti, are from rougher runs with fewer k-points, on the structure relaxed from parallel spins. With the full k-points, and relaxed only where that promised a gain, the best other state of short period lies 4.5 meV per Ti higher. An order that turns over less often, as with two layers up and two down, lies closer to parallel spins, at +2.3 meV per Ti with the full k-points, but isn't counted as the best other state. The list leaves out further states, from +7.8 up.", "The electrons with a U may settle in several states, and this is the lowest that a search found in this cell."]}}